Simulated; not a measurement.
{"formula": "BaB5O7F3", "space_group": "Cmc2_1", "property": "lattice thermal conductivity", "of": {"temperature_K": 600}, "method": {"name": "the phonons' Boltzmann equation with three-phonon, four-phonon and isotope scattering, and wave-like tunnelling between branches, on forces from r²SCAN", "program": "The DFT code, phono3py 4.13 and FourPhonon 1.3, with our own scripts for the force constants", "known_error": "In our tests near 300 K, some in PBEsol, crystals that were too anharmonic for this method or had imaginary modes came out at 0.3 to 4 times the measured value."}, "notes": ["The crystal is taken as perfectly ordered, and any mixing of its elements on one kind of site, as in a solid solution, would usually lower the conductivity, and greatly if their masses differ widely.", "An element's sites are numbered in the order in which the structure lists them.", "Wavevectors q are in the reciprocal axes of the conventional cell.", "The remaining notes are on the crystal's structure and ground state.", "The gap in r²SCAN is typically 20 to 30% too narrow, by our tests."], "caution": "Some of these results are doubtful; see the notes after them.", "values": {"conductivity_W_per_m_K": null}, "structure": {"cell": {"a": 10.194, "b": 9.026, "c": 8.27}, "sites": [["Ba", "4a", 0, 0.2527, 0], ["B", "4a", 0, 0.327, 0.3905], ["B", "8b", 0.1356, 0.1524, 0.5814], ["B", "8b", 0.2294, 0.2633, 0.3262], ["O", "4a", 0, 0.1995, 0.5112], ["O", "8b", 0.1129, 0.3245, 0.2845], ["O", "8b", 0.1579, 0.2224, 0.7368], ["O", "8b", 0.2388, 0.1867, 0.4683], ["F", "4a", 0, 0.4579, 0.4841], ["F", "8b", 0.1301, -0.0032, 0.6017]], "relaxed_in": "r²SCAN", "starting_structure": "a guess, made by putting other elements into another crystal's structure, and relaxing or resizing it with learned potentials"}, "ground_state": {"method": "r²SCAN", "program": "dft", "energy_above_hull_meV_per_atom": 2, "magnetic_order": "none"}, "notes_on_the_results": {"notes": ["The conductivity isn't settled, since the calculation gives its phonons a mean width of 12.4% of their frequencies, which is too wide for the method, whose limit is 8%. That width may be the method's error, since the crystal has stiff bonds, with phonons up to 1498 cm⁻¹, and where such bonds swing, as in a molecular ion, this method can overstate four-phonon scattering. Without four-phonon scattering, whose calculated rates are unsure once they are so high, the mean width would be 4.0%. The fitted force constants give no imaginary phonon.", "The solution itself came to 1.13 W/(m K), as a mean over directions. That and the figures below may be far off, and count as no values. In our tests, crystals that were too anharmonic mostly came out at 0.4 to 0.9 times their measured conductivities, but CuI at 4 times. The force constants were fitted to the forces in 70 randomly displaced supercells, with Born charges found by perturbation theory with r²SCAN.", "By direction, the solution came to 1.33 W/(m K) along a, 0.54 along b and 1.52 along c.", "The heat capacity is 2.82 MJ/(m³ K). In displacements as large as classical thermal motion's, the cubic forces are 16% of the harmonic ones. The strongest bonds set that figure, which says little of a loosely held atom. Over all the modes, most of which carry little heat, the phonons' widths are on average 12.4% of their frequencies, and would be 4.0% without four-phonon scattering. Four-phonon collisions make 38% of the scattering of those that carry the heat.", "Half of the heat is carried by phonons below 289 cm⁻¹, and nine tenths below 904, in a spectrum that reaches 1498 and whose widest gap runs from 1232 to 1312. Half is carried by free paths of over 0.67 nm, in modes that hold 6.7% of the heat capacity. Half is carried by phonons that are faster than 2.0 km/s, and half by those that live longer than 0.38 ps. These medians follow whichever modes still carry the heat, so more scattering can raise them. Those figures are of the mean over directions. In the worst one, half of the heat is carried by modes that hold 0.45% of the heat capacity, and the carriers' velocities have a median component that way of 1.9 km/s, and their lifetimes a median of 0.55 ps. In the best, those are 3.8%, 1.8 km/s and 0.38 ps.", "By frequency, in steps of 200 cm⁻¹ from zero, the shares of the heat are 40, 13, 24, 9, 8 and 2%, with 4% above 1200. By branch, counted from the lowest at each wavevector, the first 6 carry 8, 8, 6, 2, 1 and 2%, and the other 90 together 72%.", "These are the 8 modes with the largest shares of the heat on this mesh of 150 wavevectors, each with its number of equivalent wavevectors, its frequency, speed and lifetime, and their joint share: branch 3 at q = (0, 0, 1/5), ×2, 42 cm⁻¹, 4.7 km/s, 2.8 ps, 4.1%; branch 2 at q = (1/3, 1/5, 1/5), ×8, 40 cm⁻¹, 2.2 km/s, 1.1 ps, 1.3%; branch 1 at q = (0, 1/5, 1/5), ×4, 29 cm⁻¹, 2.5 km/s, 1.6 ps, 1.1%; branch 4 at q = (1/3, 0, 0), ×2, 52 cm⁻¹, 3.2 km/s, 1.1 ps, 1.1%; branch 1 at q = (0, 2/5, 1/5), ×4, 40 cm⁻¹, 3.1 km/s, 1.1 ps, 1.0%; branch 1 at q = (1/3, 1/5, 1/5), ×8, 34 cm⁻¹, 2.9 km/s, 0.46 ps, 1.0%; branch 2 at q = (1/3, 1/5, 2/5), ×8, 35 cm⁻¹, 2.6 km/s, 0.75 ps, 0.9%; branch 2 at q = (0, 1/5, 1/5), ×4, 35 cm⁻¹, 3.3 km/s, 0.72 ps, 0.9%. The modes nearest Γ also stand for the longer waves that the mesh misses, so their shares, and those of the lowest frequencies, depend on the mesh. The four-phonon rates are sampled at random, so the lifetime and share of a mode that is scattered mostly that way can be far off.", "It would be 41% higher without four-phonon scattering, 1% higher with one isotope of each element, and the same by relaxation times, which treat every collision as resisting the flow. Tunnelling between modes gives 68% of it, or 0.77 W/(m K), which is left out of the shares of the heat above. In grains of 100 nm, whose walls scatter every phonon, it is 1.12 W/(m K), or 99% as much. That includes 0.77 W/(m K) of tunnelling, which was calculated again with the walls' scattering added to the modes' widths. Of the heat in those grains, tunnelling aside, half is carried below 291 cm⁻¹ and nine tenths below 904, and the lowest three branches carry 22%. With tunnelling, the conductivity within such a grain is 1.33 W/(m K) along a, 0.53 along b and 1.51 along c. Tunnelling isn't calculated again for the mean values without four-phonon scattering and with one isotope of each element, but is held at 0.77 W/(m K).", "By the fitted force constants, the lowest optical mode at Γ is 38 cm⁻¹, with 51% of its kinetic energy on F (50% on F2) and 39% on O (20% on O3 and 17% on O4); and the lowest mode of the waves that double the cell, at q = (0, 0, 1/2), is 23 cm⁻¹, moving the atoms mostly along b, with 39% of its kinetic energy on Ba, 27% on O, 22% on F (13% on F2) and 12% on B. Under 40 cm⁻¹ the fit can be off by tens of cm⁻¹, and can hide a weak instability. A mode can be low because its atoms are heavy, so these shares needn't show which atom is held most loosely.", "At 600 K its phonons are strongly damped. Heat then also shifts their frequencies, which is left out, and can change the value by a third or more. The widths and the four-phonon share may be too high, and the conductivity too low, since the crystal has stiff bonds, with phonons up to 1498 cm⁻¹, and where such bonds swing, as in a molecular ion, this method can overstate four-phonon scattering.", "A separate calculation of its harmonic spectrum, by frozen waves, found no imaginary mode at its own wavevectors."]}, "run_times": {"this_property": ["Drawing of randomly displaced supercells: 4 s on 4 vCPUs (AMD EPYC).", "r²SCAN single point, 74 runs: from 7 s (96 atoms, 4 k-points) to 48 s (160 atoms, 4 k-points) on 16 vCPUs, summing to 17 min.", "r²SCAN DFPT permittivity and Born charges with their ground state (32 atoms, 32 k-points, further k-points of its own for the field's response): 21 s on 16 vCPUs (AMD EPYC).", "phono3py and FourPhonon, phonon Boltzmann transport with three-phonon scattering and randomly sampled four-phonon processes, after a fit of force constants to given forces (32 atoms, 150 three-phonon q-points): 11 min on 16 vCPUs (AMD EPYC).", "Together these used 7.5 vCPU-hours."]}}